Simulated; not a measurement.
{"formula": "RbTbS2", "space_group": "R-3m", "property": "Seebeck coefficient against doping and temperature", "of": {"carriers": "electrons"}, "method": {"name": "Boltzmann equation at a constant relaxation time, on HSE06's bands without spin–orbit coupling, as our own script fitted them to its levels and r²SCAN's", "program": "Our DFT code and BoltzTraP2 26.3.1", "known_error": "In our only tests with gaps over 1 eV in r²SCAN, on three oxides and TiCoSb, whose gaps reach 2.2 eV, it fell short of all 14 measured coefficients, typically by a third. Those tests were with spin–orbit coupling."}, "notes": ["BoltzTraP2 interpolated the bands from 284 k-points that symmetry leaves distinct, and misses further points near the edges by about 2 meV.", "Each mass is that of one parabolic band with as many electrons and the same conductivity or Seebeck coefficient.", "The values without an axis are for grains of all orientations side by side.", "While one sign of carrier conducts, the coefficient depends on how the relaxation time changes with energy, and not on its length. The second set of values has scattering in proportion to the density of states, which in doped crystals missed measurements by more, nearly always falling short, and sometimes had the wrong sign.", "The highest power factor is sought among the dopings of 10¹⁷ to 10²¹ per cm³ that give the coefficient the carriers' own sign, and leave the Fermi level within 0.5 eV of the gap.", "Doping only moves the Fermi level in the static crystal's bands, which is crude at 10²¹ per cm³. Phonon drag and polarons are left out, and whether the crystal can be so doped or so heated isn't calculated.", "The remaining notes are on the crystal's structure and ground state.", "Tb is calculated as trivalent, with its 4f electrons held in the core, so their moment and levels are left out. Its PAW file is pslibrary's, regenerated with an added f projector that was set by agreement with VASP.", "The gap in r²SCAN+rVV10 is usually too narrow, but the 4f levels that are left out, above all Pr's and Tb's, can really lie inside a wide gap, and make the real one narrower still."], "caution": "Some of these results are doubtful; see the notes after them.", "structure": {"cell": {"a": 4.058, "c": 22.838}, "sites": [["Rb", "3a", 0, 0, 0], ["Tb", "3b", 0, 0, 0.5], ["S", "6c", 0, 0, 0.2315]], "relaxed_in": "r²SCAN+rVV10", "starting_structure": "a measured one from the Crystallography Open Database"}, "values": {"net_doping_per_cm3": [1e+18, 1e+19, 1e+20, 1e+21], "seebeck_coefficient_microvolt_per_K": {"300 K": [-527, -331, -149, -40], "600 K": [-618, -420, -229, -79], "900 K": [-672, -474, -280, -112]}, "seebeck_coefficient_with_scattering_by_density_of_states_microvolt_per_K": {"300 K": [-477, -283, -111, -21], "600 K": [-568, -371, -182, -44], "900 K": [-619, -422, -228, -68]}, "seebeck_coefficient_by_axis_microvolt_per_K": {"a": {"300 K": [-528, -332, -150, -42], "600 K": [-620, -422, -230, -82], "900 K": [-676, -478, -283, -117]}, "c": {"300 K": [-526, -329, -147, -36], "600 K": [-613, -416, -223, -69], "900 K": [-662, -464, -269, -94]}}, "conductivity_over_relaxation_time_1e18_per_ohm_m_s": {"300 K": [0.054, 0.54, 5.3, 48], "600 K": [0.052, 0.52, 5.1, 47], "900 K": [0.05, 0.5, 4.9, 46]}, "conductivity_over_relaxation_time_by_axis_1e18_per_ohm_m_s": {"a": {"300 K": [0.06, 0.6, 5.9, 55], "600 K": [0.058, 0.58, 5.8, 54], "900 K": [0.056, 0.56, 5.6, 53]}, "c": {"300 K": [0.042, 0.42, 4.1, 34], "600 K": [0.039, 0.39, 3.9, 33], "900 K": [0.037, 0.37, 3.6, 31]}}, "fermi_level_above_the_conduction_band_bottom_eV": {"300 K": [-0.09, -0.03, 0.05, 0.26], "600 K": [-0.24, -0.12, 0.01, 0.25], "900 K": [-0.41, -0.23, -0.04, 0.23]}, "conductivity_mass_in_electron_masses": {"300 K": [0.52, 0.53, 0.53, 0.59], "600 K": [0.54, 0.54, 0.55, 0.6], "900 K": [0.57, 0.57, 0.57, 0.62]}, "seebeck_mass_in_electron_masses": {"300 K": [1.3, 1.3, 1.3, 1.4], "600 K": [1.3, 1.3, 1.3, 1.4], "900 K": [1.3, 1.3, 1.3, 1.4]}, "highest_power_factor_over_relaxation_time_1e10_W_per_m_K2_s": {"300 K": 12, "600 K": 33, "900 K": 58}, "doping_at_that_power_factor_per_cm3": {"300 K": 1e+20, "600 K": 4e+20, "900 K": 7e+20}, "seebeck_coefficient_at_that_power_factor_microvolt_per_K": {"300 K": -131, "600 K": -136, "900 K": -138}, "gap_of_these_bands_eV": 3.18}, "ground_state": {"method": "r²SCAN+rVV10", "program": "our DFT code", "energy_above_hull_meV_per_atom": 0, "magnetic_order_without_4f_moments": "none"}, "notes_on_the_results": {"notes": ["The bands are r²SCAN's, corrected by a fit to HSE06's own levels at 56 k-points. Near the edges the fit misses a point that is left out of it by about 1 meV, on average.", "The bands have a gap of 3.18 eV, against a gap of 2.62 eV in r²SCAN. The 4f electrons of Tb are held in the core. That leaves out their moments, which would scatter the carriers, and their levels, which may lie in the gap and trap them.", "Within 0.3 eV of their bottom, the conduction bands have minima at the zone-boundary point k = (0, 0.5, 1) (3 valleys). Here k is in the reciprocal axes of the conventional cell. Valleys with a barrier of under 15 meV between them count as one.", "These bands leave out spin–orbit coupling, which our DFT code can't give with the PAW files that we made to hold 4f in the core. It would change the coefficient wherever it splits or moves a band's edge. In VASP's r²SCAN, the bands have a gap of 2.59 eV with it, and a gap of 2.65 eV without."]}, "run_times": {"this_property": ["Our DFT code, r²SCAN single point, 2 runs (4 atoms): 5 s (100 k-points) and 6 s (392 k-points) on 4 vCPUs (AMD EPYC).", "Our DFT code, r²SCAN single point with band energies, 6 runs (4 atoms, 100 k-points): from 5 s (bands at 8 k-points) to 12 s (bands at 149 k-points) on 4 vCPUs (AMD EPYC), summing to 49 s.", "Gaussian-process model of a hybrid's correction to the bands, 3 runs: 1 s each on 4 vCPUs (Intel Xeon), summing to 3 s.", "Our DFT code, HSE06 single point with band energies, 2 runs (4 atoms, 49 k-points, light settings): 67 s (bands at 20 k-points) and 95 s (bands at 28 k-points) on 16 vCPUs (AMD EPYC).", "BoltzTraP2, band interpolation and Boltzmann transport (4 atoms, 4 bands, 284 irreducible k-points): 5 s on 4 vCPUs (Intel Xeon).", "BoltzTraP2, band interpolation and search for valleys (4 atoms, 4 bands, 284 irreducible k-points): 3 s on 4 vCPUs (Intel Xeon).", "Together these used 48 vCPU-minutes."]}}